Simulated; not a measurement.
{"formula": "ScCoRuSn", "space_group": "F-43m", "property": "Bader charges", "method": {"name": "r²SCAN, with Bader's analysis of the density", "program": "our DFT code", "known_error": "In our tests on over 100 crystals, our DFT code's and VASP's mean charges of an element differed by 0.01 e in the median, and by about 0.3 e at most, in perchlorates, where our DFT code's match a calculation with all the electrons."}, "notes": ["A Bader charge is not an oxidation state: in a salt it's usually smaller, and in an alloy it also counts how the atoms share the space.", "Our own script averages the atoms' charges, and gives any maximum of the density on a bond between two like atoms of a non-metal or metalloid to those atoms.", "Electrons between the atoms, as in an electride, count as an atom's unless the density has a maximum there.", "The values leave out spin–orbit coupling.", "The remaining notes are on the crystal's structure and ground state.", "r²SCAN puts the magnetic metals Cr, Fe and Co too low in energy beside many of their compounds, so one that has been made can seem unstable, most of all where that element is among its competing phases.", "r²SCAN can give a metal moments that are too large, or that the real one lacks, and can choose the wrong order."], "caution": "The crystal's structure or ground state is in some doubt; see the notes after the results.", "structure": {"cell": {"a": 6.293}, "sites": [["Sc", "4a", 0, 0, 0], ["Co", "4c", 0.25, 0.25, 0.25], ["Ru", "4d", 0.75, 0.75, 0.75], ["Sn", "4b", 0.5, 0.5, 0.5]], "relaxed_in": "r²SCAN", "starting_structure": "a calculated one from the Open Quantum Materials Database"}, "values": {"mean_charges_e": {"Sc": 1.5, "Co": -0.47, "Ru": -1.16, "Sn": 0.13}, "mean_basin_volumes_Å3": {"Sc": 9.8, "Co": 14.7, "Ru": 19.9, "Sn": 17.8}}, "ground_state": {"method": "r²SCAN", "program": "our DFT code", "energy_above_hull_meV_per_atom": 63, "magnetic_order": "antiferromagnetic"}, "notes_on_the_results": {"notes": ["The remaining notes are on the crystal's structure and ground state.", "A further run with spin–orbit coupling ended with markedly other moments than the ground state's, which may or may not be the coupling's doing."]}, "run_times": {"this_property": ["Our DFT code, r²SCAN single point with Bader charges, 2 runs (8 atoms, 1,728 k-points, spin-polarised): 51 to 57 s each on 16 vCPUs (AMD EPYC)."]}}